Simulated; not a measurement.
{"formula": "Mn3B4", "space_group": "Immm", "property": "electric field gradients and quadrupole couplings", "method": {"name": "r²SCAN", "program": "dft", "known_error": "In our tests on 74 crystals, none a known magnet or with a U, 83 quadrupole couplings lay typically 10% from the measured ones, but small ones can be far off, and in four salts with nearly degenerate d orbitals Fe's Mössbauer splittings were mostly 1.6 to 3 times too large."}, "notes": ["The gradients are for atoms at rest. Vzz is the tensor's principal value of largest size. A coupling is the size of eQVzz/h, for the isotope's tabulated quadrupole moment Q (Stone, IAEA, INDC(NDS)-0833, 2021). A site's number counts its element's sites in the structure's order.", "The gradients are those of the magnetic state, whose order, uneven filling of the orbitals or slight distortion can give a site a gradient or an asymmetry that the structure's symmetry forbids. Where it makes a site's atoms differ, the largest is given. An NQR line leaves out the hyperfine field of that order, which would split it.", "The remaining notes are on the crystal's structure and ground state.", "r²SCAN can give a metal moments that are too large, or that the real one lacks, and can choose the wrong order."], "caution": "Some of these results are doubtful; see the notes after them.", "values": {"sites": {"Mn1": {"Vzz_1e21_V_per_m2": 3.23, "asymmetry": 0.61, "isotope": "55Mn", "quadrupole_coupling_size_MHz": 25.8, "highest_NQR_line_MHz": 7.28}, "Mn2": {"Vzz_1e21_V_per_m2": 1.04, "asymmetry": 0.72, "isotope": "55Mn", "quadrupole_coupling_size_MHz": 8.31, "highest_NQR_line_MHz": 2.3}, "B1": {"Vzz_1e21_V_per_m2": -0.54, "asymmetry": 0.49, "Vzz_axis": "along c (towards a neighbouring B)", "isotope": "11B", "quadrupole_coupling_size_MHz": 0.527, "highest_NQR_line_MHz": 0.274}, "B2": {"Vzz_1e21_V_per_m2": -0.4, "asymmetry": 0.15, "Vzz_axis": "along a", "isotope": "11B", "quadrupole_coupling_size_MHz": 0.394, "highest_NQR_line_MHz": 0.198}}}, "structure": {"cell": {"a": 2.943, "b": 3.002, "c": 12.874}, "sites": [["Mn", "2a", 0, 0, 0], ["Mn", "4j", 0.5, 0, 0.1873], ["B", "4i", 0, 0, 0.4334], ["B", "4j", 0.5, 0, 0.3585]], "relaxed_in": "r²SCAN", "starting_structure": "a measured one from the Crystallography Open Database"}, "ground_state": {"method": "r²SCAN", "program": "dft", "energy_above_hull_meV_per_atom": 20, "magnetic_order": "ferromagnetic"}, "notes_on_the_results": {"notes": ["By Löwdin's projections, B1's p orbital along the axis of Vzz holds 0.93 electrons, and the two across it 0.91 each on average; B2's p orbital along the axis of Vzz holds 0.90 electrons, and the two across it 0.94 each on average. These counts move charge from anions to cations, so they compare only between sites with like neighbours, and to about 0.03 electron. So small an imbalance says little about the gradient.", "At Mn1 and Mn2, a coarser mesh of k-points may change the gradient by up to a quarter, or by 0.04 × 10²¹ V/m² where it is small."]}, "run_times": {"this_property": ["r²SCAN single point with electric field gradients, 2 runs (7 atoms, spin-polarised): 27 s (3,456 k-points) and 62 s (8,000 k-points) on 16 vCPUs (Intel Xeon).", "r²SCAN single point (7 atoms, 1,600 k-points, spin-polarised): 11 s on 16 vCPUs (AMD EPYC).", "Together these used 27 vCPU-minutes."]}}